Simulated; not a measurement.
{"formula": "Ca2Mn2O5", "space_group": "Cm", "property": "band gap", "method": {"name": "HSE06, without phonons or spin–orbit coupling", "program": "dft", "known_error": "In our tests HSE06 and r²SCAN disagreed on which magnets are half-metals, as on Co₂MnSi and Co₂FeSi, and we have no test of one spin's gap against measurement."}, "notes": ["HSE06 exaggerates a metal's splitting of the spins, and can make a half-metal of one that really has no such gap, or no moments.", "The calculation keeps the crystal's symmetry, so it could miss a gap that needs orbitals or charges to order, or atoms to pair.", "The remaining notes are on the crystal's structure and ground state.", "r²SCAN+U can choose the wrong magnetic order, or give one to a crystal that really has none."], "caution": "The crystal's structure or ground state is in some doubt; see the notes after the results.", "structure": {"cell": {"a": 7.668, "b": 14.959, "c": 5.374, "beta": 134.14}, "sites": [["Ca", "4b", 0, 0.1417, 0], ["Ca", "4b", 0.0439, 0.356, 0.0311], ["Mn", "2a", 0.0895, 0, 0.6182], ["Mn", "2a", 0.4644, 0, 0.5086], ["Mn", "4b", 0.0173, 0.2489, 0.5042], ["O", "2a", 0.1399, 0, 0.0474], ["O", "2a", 0.4433, 0, 0.85], ["O", "4b", 0.0705, 0.3825, 0.5655], ["O", "4b", 0.2654, 0.2337, 0.004], ["O", "4b", 0.2703, 0.2422, 0.5095], ["O", "4b", 0.4634, 0.379, 0.42]], "relaxed_in": "r²SCAN+U (U = 1.7 eV on Mn)", "starting_structure": "a calculated one from the Materials Project"}, "values": {"band_gap_eV": 0.0, "gap_of_one_spin_eV": 4.37, "sizes_of_the_largest_moments_within_atomic_spheres_μB": {"Mn": 3.91}}, "ground_state": {"method": "r²SCAN+U", "program": "dft", "energy_above_hull_meV_per_atom": 70, "band_gap_eV": 0.0, "magnetic_order": "ferromagnetic", "kind_of_order_is_decided_in_this_method": false}, "notes_on_the_results": {"notes": ["It is a half-metal in HSE06: the minority spin has a gap of 4.37 eV, with the Fermi level about 2.3 eV above the gap's lower edge.", "In r²SCAN+U it is a half-metal too.", "The remaining notes are on the crystal's structure and ground state.", "Another structure of this formula, one from the Materials Project in space group Pbam, lies 37 meV per atom below the crystal.", "The crystal comes out as a metal with its U, which suits insulators: a U favours moments, and an order of charges or orbitals that would open a gap can be missed."]}, "run_times": {"this_property": ["HSE06 single point with band energies, 2 runs (18 atoms, 75 k-points, bands at 11 k-points, spin-polarised): 1.9 to 2.2 min each on 16 vCPUs (AMD EPYC).", "PBEsol+U single point, 6 runs (18 atoms, 12 k-points, spin-polarised): 9 to 16 s each on 4 vCPUs (AMD EPYC), summing to 82 s.", "PBEsol+U search for the lowest filling of the orbitals (18 atoms, 12 k-points, spin-polarised, light settings): 91 s on 4 vCPUs (AMD EPYC).", "Together these used 78 vCPU-minutes."]}}